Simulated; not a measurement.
{"formula": "Li7H5O", "space_group": "Cmcm", "property": "Bader charges", "method": {"name": "r²SCAN, with Bader's analysis of the density", "program": "our DFT code", "known_error": "In our tests on over 100 crystals, our DFT code's and VASP's mean charges of an element differed by 0.01 e in the median, and by about 0.3 e at most, in perchlorates, where our DFT code's match a calculation with all the electrons."}, "notes": ["A Bader charge is not an oxidation state: in a salt it's usually smaller, and in an alloy it also counts how the atoms share the space.", "Our own script averages the atoms' charges, and gives any maximum of the density on a bond between two like atoms of a non-metal or metalloid to those atoms.", "The remaining notes are on the crystal's structure and ground state.", "The gap in r²SCAN is typically 20 to 30% too narrow, by our tests."], "values": {"mean_charges_e": {"Li": 0.87, "O": -1.73, "H": -0.87}, "mean_basin_volumes_Å3": {"Li": 3.3, "O": 18.6, "H": 12.9}}, "structure": {"cell": {"a": 2.82, "b": 9.384, "c": 16.067}, "sites": [["Li", "4c", 0, 0.4302, 0.25], ["Li", "8f", 0, 0.0895, 0.6154], ["Li", "8f", 0, 0.2025, 0.1822], ["Li", "8f", 0, 0.3654, 0.5365], ["O", "4c", 0, 0.8002, 0.25], ["H", "4a", 0, 0, 0], ["H", "8f", 0, 0.2743, 0.074], ["H", "8f", 0, 0.4581, 0.6499]], "relaxed_in": "r²SCAN", "starting_structure": "a calculated one from the Alexandria database"}, "ground_state": {"method": "r²SCAN", "program": "our DFT code", "energy_above_hull_meV_per_atom": 46, "magnetic_order": "none"}, "run_times": {"this_property": ["Our DFT code, r²SCAN single point with Bader charges (26 atoms, 216 k-points): 6 s on 16 vCPUs (Intel Xeon)."]}}